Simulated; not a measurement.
{"formula": "Sr6Zn5Al", "space_group": "Cmmm", "property": "orbital make-up of the electronic states", "method": {"name": "r²SCAN, with Löwdin's projections of the states", "program": "our DFT code", "known_error": "In our tests on 61 crystals, our DFT code and VASP agreed within 0.05 eV on a centre and 1 point on a share nine times in ten, but another choice of orbitals often changes a share by 10 to 60% of itself, and typically moves a centre by 0.1 eV, or by 0.3 for an early metal's d and 0.7 for a metal's p."}, "notes": ["Our DFT code projects the states on free atoms' orbitals, made orthogonal by Löwdin's method, and our own script averages over energy, so counts and shares are approximate.", "A shell's centre is the mean energy of the middle 80% of its filled states, over all its element's atoms, and its marks are the means around their 10% and 90% points. Its count includes its share of the bonds, so a formally empty shell has one too.", "In our tests against measurement (in arXiv:1505.05245 and arXiv:2007.11150), r²SCAN put the d states of Zn and Cd 1.6 to 3.2 eV too high.", "Energies are from the Fermi level, and states are counted down to −17 eV. A shell may have gaps between its marks, so its centre is a mean and needn't be a level. Weight in a distant band can pull a mark far out, and the centre too.", "Densities of states are of both spins, and are converged to about 5%, except beside narrow peaks and in dips. Those at the Fermi level are averaged over about 0.1 eV, so beside a steep edge they take in its tail.", "The rest of the states lies in shells that aren't named, such as most elements' outer s, or in no orbital, as between the atoms. Most metals' empty p shells aren't projected on, so their neighbours' counts and shares take in part of that weight.", "The empty d shell of Sr is projected on for the shares, and not for the counts.", "The d shell of Sr is wide enough to take in part of the neighbours' states, so its weight at the Fermi level can be too high."], "structure": {"cell": {"a": 5.495, "b": 16.553, "c": 7.826}, "sites": [["Sr", "4k", 0, 0, 0.2462], ["Sr", "8n", 0, 0.3322, 0.2497], ["Zn", "2b", 0.5, 0, 0], ["Zn", "4i", 0, 0.1674, 0], ["Zn", "4j", 0, 0.1605, 0.5], ["Al", "2c", 0.5, 0, 0.5]], "relaxed_in": "r²SCAN", "starting_structure": "a calculated one from the Alexandria database"}, "values": {"filled_shells": {"Zn 3d": {"electrons_per_atom": 10.0, "centre_eV": -7.2, "lower_mark_eV": -7.3, "upper_mark_eV": -7.1}, "Al 3p": {"electrons_per_atom": 3.3, "centre_eV": -0.96, "lower_mark_eV": -2.8, "upper_mark_eV": -0.2}}, "states_at_the_fermi_level_per_eV_per_atom": 0.67, "mean_states_per_eV_per_atom_in_ranges_from_the_fermi_level": {"−1.5 to 0 eV": 0.64, "−0.3 to 0 eV": 0.67, "0 to 0.3 eV": 0.6, "0 to 1.5 eV": 0.55}, "shares_at_the_fermi_level_percent": {"Sr 4d": 53, "Al 3p": 14, "the rest": 33}, "states_at_the_fermi_level_per_eV_per_atom_of_its_element": {"Sr 4d": 0.71, "Zn 3d": 0.005, "Al 3p": 1.13}}, "ground_state": {"method": "r²SCAN", "program": "our DFT code", "energy_above_hull_meV_per_atom": 54, "magnetic_order": "none"}, "notes_on_the_results": {"notes": ["Within 1.5 eV of the Fermi level the density of states, per eV and atom and averaged over about 0.1 eV, is highest (0.97) at −0.60 eV. It stays above half of that from −1.08 to +0.93 eV. Within 1.5 eV of the Fermi level it is lowest (0.24) at the lower end of that range."]}, "run_times": {"this_property": ["Our DFT code, r²SCAN single point with density of states, 2 runs (12 atoms, 245 k-points, 1,521-point k-mesh for the density of states): 43 to 53 s each on 16 vCPUs (AMD EPYC).", "Of these, the runs added for the analysis of the shells (methods run: r²SCAN) used 14 vCPU-minutes.", "Of these, the runs added for the analysis of the Fermi level (methods run: r²SCAN) used 11 vCPU-minutes.", "A calculation may also rest on runs that weren't added for it."]}}